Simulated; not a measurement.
{"formula": "AgBiO(SeO4)", "space_group": "C2/c", "property": "electric field gradients and quadrupole couplings", "method": {"name": "r²SCAN", "program": "dft", "known_error": "In our tests on 74 crystals, 83 quadrupole couplings of various elements lay typically 10% from the measured ones, and within 25% four times in five, though small ones can be far off."}, "notes": ["The gradients are for atoms at rest. Vzz is the tensor's principal value of largest size. A coupling is the size of eQVzz/h, for the isotope's tabulated quadrupole moment Q (Stone, IAEA, INDC(NDS)-0833, 2021, and for Bi arXiv:2503.19488). A site's number counts its element's sites in the structure's order. The gradients are calculated with harder PAW data than usual, which can change the gradients at elements other than Bi by about a tenth.", "Spin–orbit coupling is left out, which can move the gradients at and beside Bi. In our tests it moved some heavy elements' by next to nothing, and Bi's in Bi₂Se₃ by over half.", "The remaining notes are on the crystal's structure and ground state.", "r²SCAN puts Cu's and Ag's filled d levels too high, so such a compound's gap is typically 0.8 to 1.5 eV too narrow, and can close.", "With spin–orbit coupling a gap in r²SCAN is usually too narrow, so it needn't be nearer the real one than the gap without."], "values": {"sites": {"Ag": {"Vzz_1e21_V_per_m2": -15.0, "asymmetry": 0.42}, "Bi": {"Vzz_1e21_V_per_m2": -77.9, "asymmetry": 0.09, "Vzz_axis": "towards a neighbouring O", "isotope": "209Bi", "quadrupole_coupling_size_MHz": 795, "highest_NQR_line_MHz": 132}, "Se": {"Vzz_1e21_V_per_m2": 1.25, "asymmetry": 0.26}, "O1": {"Vzz_1e21_V_per_m2": -5.22, "asymmetry": 0.53, "isotope": "17O", "quadrupole_coupling_size_MHz": 3.23, "highest_NQR_line_MHz": 0.924}, "O2": {"Vzz_1e21_V_per_m2": 17.4, "asymmetry": 0.12, "isotope": "17O", "quadrupole_coupling_size_MHz": 10.7, "highest_NQR_line_MHz": 3.21}, "O3": {"Vzz_1e21_V_per_m2": 16.8, "asymmetry": 0.16, "isotope": "17O", "quadrupole_coupling_size_MHz": 10.4, "highest_NQR_line_MHz": 3.11}}}, "structure": {"cell": {"a": 7.88, "b": 9.309, "c": 8.141, "beta": 116.94}, "sites": [["Ag", "4e", 0, 0.323, 0.25], ["Bi", "4a", 0, 0, 0], ["Se", "4e", 0, 0.6623, 0.25], ["O", "4e", 0, 0.0947, 0.25], ["O", "8f", 0.0931, 0.2374, 0.6445], ["O", "8f", 0.1621, 0.4478, 0.9007]], "relaxed_in": "r²SCAN", "starting_structure": "a calculated one from the Alexandria database"}, "ground_state": {"method": "r²SCAN", "program": "dft", "energy_above_hull_meV_per_atom": 126, "magnetic_order": "none"}, "notes_on_the_results": {"notes": ["Among the atoms of Bi, Vzz lies along 2 different directions.", "By Löwdin's projections, Bi's p orbital along the axis of Vzz holds 0.57 electrons, and the two across it 0.47 each on average. These counts move charge from anions to cations, so they compare only between sites with like neighbours, and to about 0.03 electron. In our tests an imbalance of under 0.2 electron followed the gradient poorly."]}, "run_times": {"this_property": ["r²SCAN single point with electric field gradients (16 atoms, 144 k-points, 800 eV cutoff): 20 s on 16 vCPUs (AMD EPYC).", "r²SCAN single point (16 atoms, 144 k-points): 11 s on 16 vCPUs (AMD EPYC).", "Together these used 8.3 vCPU-minutes."]}}